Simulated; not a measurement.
{"formula": "Tb3Al2", "space_group": "P4_2/mnm", "property": "magnetic ground state among collinear orders", "method": {"name": "r²SCAN", "program": "our DFT code", "known_error": "On metals with no moment on V to Ni or in an f shell in our tests, it told rightly whether a magnet has a net moment or is an antiferromagnet in 4 of 7, gave moments to 7 of 18 that have no magnetic order, and made weak magnets' moments several times too large. Its competing phases and elements may have used one too. Put on one zero, their energies agreed within 0.13 meV per atom in nine of ten, but about one magnetic run in fifty ended in another state."}, "notes": ["The moments are spins alone, and a site's is that within a sphere whose radius is about 0.4 of its atom's shortest bond.", "A label such as Tb3 counts that element's sites, in the structure's order.", "Tb is calculated as trivalent, with its 4f electrons held in the core, so their moment and levels are left out. Its PAW file is pslibrary's, regenerated with an added f projector that was set by agreement with VASP."], "caution": "Some of these results are doubtful; see the notes after them.", "values": {"magnetic_order_without_4f_moments": "antiferromagnetic", "kind_of_order_is_decided_in_this_method": true, "net_moment_without_4f_moments_μB_per_formula_unit": 0.0, "site_moments_without_4f_moments_μB": {"Tb3": [0.1, -0.1]}, "list_of_orders": [{"order": "the ground state's order", "energy_meV_per_magnetic_atom": -42}, {"order": "no moments", "energy_meV_per_magnetic_atom": 0}]}, "structure": {"cell": {"a": 8.259, "c": 7.63}, "sites": [["Tb", "4d", 0, 0.5, 0.25], ["Tb", "4f", 0.1507, 0.1507, 0], ["Tb", "4g", 0.2975, 0.7025, 0], ["Al", "8j", 0.382, 0.382, 0.1936]], "relaxed_in": "r²SCAN", "starting_structure": "a calculated one from the Materials Project"}, "ground_state": {"method": "r²SCAN", "program": "our DFT code", "energy_above_hull_meV_per_atom": 18}, "notes_on_the_results": {"notes": ["By their coarse meshes of k-points, the list's energies can be several meV off.", "Its only moments lie outside the 4f shells of Tb. The real crystal's order would be set by the 4f moments, which are left out.", "Spins are opposed in all of the Tb3–Tb3 pairs at 4.73 Å and in half at 5.68 Å. The spins form alternating (101) layers, 2.3 to 3.3 Å apart. Only some starts reach its moments, and DFT often gives such a metal moments that the real one lacks, so this one's may not be real.", "This is the lowest state found from eight collinear starts. The list's distances and energies, per magnetic atom, are from rougher runs with fewer k-points, on the structure relaxed from parallel spins. With the two compared states relaxed and with the full k-points, this state lies 43 meV per magnetic atom below the state without moments. The atoms that count as magnetic here are 1/3 of the Tb."]}}